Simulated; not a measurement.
{"material": "amorphous SiO₂/largely crystalline HfO₂ with an oxide layer of 50% Ca and 50% Nb, at 3.6×10¹⁴ cations/cm²", "family": "thinner and thicker dipole layers between amorphous silica and largely crystalline hafnia", "design": {"dopant": "Ca", "codopant": "Nb", "share": 50, "cations": 4}, "added_cations_1e14_per_cm2": {"Ca": 1.81, "Nb": 1.81}, "method": "Learned potentials made this structure. NEP89 quenched the two films, and PET-MAD relaxed them, and then, with every mass set to 25 u, melted the middle of the stack at 5000 K, held it at 3200 K for 4.5 ps, cooled it to 1400 K in 9 ps and then to 100 K, and relaxed it. r²SCAN at 500 eV (PAW, Γ point, dipole correction) then relaxed it for up to 12 steps, towards 0.12 eV/Å. Atoms tagged 0 stayed where the potentials put them, and those tagged 2 moved as one body. The undoped stacks' and crystalline oxides' values were calculated beforehand in the DFT code, with the same PAW files. A threshold shift is the vacuum step of a blank, which is the same stack with a layer of HfO₂, less this stack's. The blank's layer has as many cations as this one. What HSE06 adds to the blank is taken from a blank with eight. No cell was tested for whether bonds still join the silica to the hafnia.", "check_against_measurements": "At this dose the method failed its check. With La, Al and Y, mean shifts from the blank were 0.165 V off, where predicting no shift gives 0.166, though the three came out in the measured order. From the stack with no layer, which wasn't the check's zero, they were 0.05 V off. The measured values were interpolated or scaled from other doses, and the other elements and quantities are unchecked at this one. No measured shift was compared for Ca. No measured shift was compared for Nb.", "limits": "There is no silicon channel, gate metal or fixed charge, and the layer was put at the interface by hand. The potentials have no explicit long-range electrostatics. PET-MAD's energies favour large dipoles more than r²SCAN's do, so it probably exaggerates differences between layers. The slab's free faces can set its gap. The melt's height is fixed by an assumed volume for each oxide, which the added thickness mostly repeats.", "note": "This is one small glass. Its step scatters from glass to glass by 0.6 to 1.2 V, depending on the layer, so only the mean of many is a prediction. A state's shares are as the DFT code divides it among the atoms, and another division would give other shares.", "zero_of_the_shifts": "The blank only adds HfO₂ to HfO₂, which should shift nothing, yet its vacuum step lies 0.21 ± 0.05 V from that of the stack with no layer, for an unknown cause. So the zero of these shifts is unsure by about that much, and those from the blank were mostly more negative than the measured ones.", "threshold_shift_of_all_cells_V": {"mean": -0.224, "standard_error": 0.067, "cells": 128, "mean_from_the_stack_with_no_layer": -0.011}, "r2SCAN": {"vacuum_step_hafnia_less_silica_eV": -1.645, "slab_gap_eV": 3.664, "highest_filled_state_shares": {"O": 0.95, "Si": 0.0, "Hf": 0.05, "Nb": 0.0, "Ca": 0.0}, "lowest_empty_state_shares": {"O": 0.33, "Si": 0.0, "Hf": 0.09, "Nb": 0.58, "Ca": 0.0}, "threshold_shift_V": -0.173, "largest_force_left_eV_per_angstrom": 0.111, "dopants": {"Ca": {"effective_coordination_number": 5.54, "oxygen_bond_angstrom": 2.414, "share_of_its_oxygens_on_Si": 0.17, "share_of_its_oxygens_on_Hf": 0.92}, "Nb": {"effective_coordination_number": 5.13, "oxygen_bond_angstrom": 1.953, "share_of_its_oxygens_on_Si": 0.09, "share_of_its_oxygens_on_Hf": 0.91}}, "Si_O_Si_bridges": 43, "oxygens_on_one_Si": 10, "O_O_bonds": 0}, "structure_from_the_learned_potentials": {"cell_angstrom": [10.5, 10.5, 28.0], "elements": "O O O Si O O Si Si O O O O O O Si O O Si Si O O O Si O O Si Si Si Si O O O Si Si O O O O O O O O O Si O Si O O O O O O Si Si Si O Si O Si O Si O O Si O Si Si O O O O O O O Hf Hf O O O Hf O O O Hf O Hf Hf O O O O Hf O Hf O O Hf O Hf O Hf O O Hf O Hf O O O O O O Hf O O O O Hf Hf Hf O O O O O Hf O Hf O O O Hf Hf Hf O O Hf O Hf O O O O O Nb O O O O O O Nb O Ca Ca", "tags": "01010100010011000111100111110000001010000111001100110011100000001111001121211112211112222111111121111222212212222111221122211112121121122122112111111111111", "positions_angstrom": [[1.491, 1.993, 8.914], [2.266, 4.37, 10.312], [9.067, 2.102, 5.409], [4.735, 9.716, 13.574], [9.126, 8.83, 7.566], [1.343, 8.477, 12.567], [10.117, 4.784, 8.29], [3.852, 3.66, 6.578], [1.049, 8.034, 7.633], [5.346, 8.369, 10.077], [8.272, 7.332, 5.566], [5.706, 0.946, 8.136], [7.594, 2.138, 9.82], [0.174, 10.294, 8.656], [5.2, 6.271, 7.192], [8.322, 10.027, 5.371], [3.523, 3.583, 8.138], [0.698, 0.815, 9.754], [1.415, 5.058, 13.411], [2.09, 3.585, 12.885], [7.506, 8.551, 11.815], [2.605, 4.09, 5.665], [10.39, 8.672, 8.569], [1.572, 10.37, 10.788], [8.526, 6.196, 11.53], [8.6, 2.15, 11.102], [6.311, 9.258, 10.995], [9.603, 5.034, 11.373], [1.323, 4.971, 6.04], [8.034, 4.657, 5.762], [4.728, 7.453, 6.186], [4.507, 6.543, 8.64], [7.152, 0.854, 8.887], [3.943, 8.838, 6.482], [2.767, 7.953, 10.363], [4.949, 4.838, 6.488], [10.077, 4.852, 9.851], [9.481, 3.463, 7.586], [6.614, 1.457, 5.69], [8.233, 0.871, 7.668], [0.058, 4.29, 5.3], [7.136, 10.144, 9.921], [0.613, 4.756, 14.736], [4.005, 7.937, 9.313], [1.112, 4.947, 7.668], [1.286, 8.006, 6.02], [10.048, 1.51, 10.67], [3.482, 2.412, 10.717], [4.82, 10.1, 6.055], [6.773, 6.34, 7.453], [8.919, 3.615, 11.735], [0.139, 8.175, 10.102], [9.26, 3.594, 5.969], [5.319, 1.043, 6.545], [2.659, 3.053, 9.382], [0.388, 5.462, 12.243], [3.134, 3.778, 11.591], [9.29, 6.03, 7.651], [9.034, 8.709, 5.942], [0.013, 8.662, 5.292], [8.076, 6.075, 6.569], [2.578, 8.879, 5.632], [1.52, 6.485, 5.543], [8.101, 0.973, 6.045], [4.359, 8.121, 13.985], [1.46, 8.719, 10.987], [7.6, 7.085, 12.499], [8.125, 7.134, 14.029], [3.565, 8.89, 8.061], [4.25, 2.17, 6.149], [4.32, 4.612, 12.213], [7.922, 1.343, 12.318], [6.846, 5.244, 22.001], [6.898, 5.704, 17.522], [4.134, 5.481, 22.101], [3.231, 8.558, 18.044], [6.531, 0.177, 18.351], [0.347, 1.687, 20.068], [9.137, 7.276, 17.393], [4.25, 1.578, 22.141], [8.158, 0.129, 22.143], [3.213, 10.254, 13.786], [7.804, 3.523, 19.016], [0.696, 7.042, 17.087], [1.735, 2.325, 15.979], [6.915, 7.171, 21.315], [1.352, 3.437, 20.532], [5.212, 7.194, 22.534], [10.431, 3.361, 22.12], [2.08, 6.687, 18.851], [2.207, 0.879, 18.3], [8.129, 1.023, 14.234], [0.248, 7.724, 15.256], [10.36, 3.453, 15.975], [8.309, 1.123, 19.827], [1.1, 9.034, 17.943], [9.508, 8.951, 21.936], [0.087, 5.104, 17.319], [3.862, 5.358, 18.449], [3.821, 4.474, 16.685], [8.753, 8.298, 15.445], [7.974, 7.929, 22.708], [8.261, 6.054, 20.17], [9.124, 4.98, 21.695], [5.641, 1.827, 20.708], [3.164, 2.571, 17.345], [2.664, 1.987, 21.059], [4.844, 5.268, 20.286], [9.006, 9.855, 14.304], [2.28, 4.893, 21.538], [2.928, 10.37, 22.3], [8.433, 8.884, 20.226], [6.336, 3.749, 20.553], [5.727, 4.849, 14.935], [3.225, 9.316, 19.956], [4.653, 7.207, 18.212], [10.207, 6.64, 22.181], [4.123, 8.807, 21.77], [6.157, 4.021, 16.659], [8.378, 1.684, 17.924], [4.581, 3.528, 22.616], [5.442, 10.388, 22.261], [7.969, 3.168, 21.599], [7.008, 9.039, 16.295], [8.387, 3.766, 16.612], [8.719, 5.226, 18.233], [2.462, 3.808, 18.85], [9.335, 1.672, 21.478], [5.26, 3.724, 18.538], [0.156, 0.223, 22.088], [2.555, 7.568, 16.304], [4.708, 5.938, 13.651], [6.778, 10.488, 20.635], [2.175, 8.418, 14.399], [2.553, 6.194, 13.71], [2.827, 7.221, 21.996], [1.637, 0.091, 20.567], [1.27, 10.151, 15.433], [1.243, 6.698, 20.789], [5.748, 8.642, 20.368], [9.387, 10.383, 17.213], [10.486, 5.018, 20.064], [0.785, 8.667, 20.904], [7.332, 1.524, 16.117], [0.722, 0.289, 17.091], [6.107, 6.526, 12.485], [10.29, 2.129, 17.568], [9.781, 2.095, 14.564], [5.301, 9.94, 12.068], [5.854, 0.028, 14.482], [4.206, 9.808, 16.85], [5.838, 0.131, 16.559], [4.902, 1.941, 16.569], [6.989, 8.031, 18.259], [1.557, 1.342, 13.84]]}, "structure_after_r2SCAN": {"cell_angstrom": [10.5, 10.5, 28.0], "elements": "O O O Si O O Si Si O O O O O O Si O O Si Si O O O Si O O Si Si Si Si O O O Si Si O O O O O O O O O Si O Si O O O O O O Si Si Si O Si O Si O Si O O Si O Si Si O O O O O O O Hf Hf O O O Hf O O O Hf O Hf Hf O O O O Hf O Hf O O Hf O Hf O Hf O O Hf O Hf O O O O O O Hf O O O O Hf Hf Hf O O O O O Hf O Hf O O O Hf Hf Hf O O Hf O Hf O O O O O Nb O O O O O O Nb O Ca Ca", "tags": "01010100010011000111100111110000001010000111001100110011100000001111001121211112211112222111111121111222212212222111221122211112121121122122112111111111111", "positions_angstrom": [[1.491, 1.993, 8.914], [2.38, 4.295, 10.367], [9.067, 2.102, 5.409], [4.781, 9.483, 13.473], [9.126, 8.83, 7.566], [1.335, 8.366, 12.525], [10.117, 4.784, 8.29], [3.852, 3.66, 6.578], [1.049, 8.034, 7.633], [5.403, 8.348, 9.982], [8.272, 7.332, 5.566], [5.706, 0.946, 8.136], [7.562, 2.136, 9.819], [0.19, 10.288, 8.664], [5.2, 6.271, 7.192], [8.322, 10.027, 5.371], [3.523, 3.583, 8.138], [0.688, 0.82, 9.762], [1.479, 4.821, 13.387], [2.128, 3.357, 12.834], [7.475, 8.458, 11.785], [2.605, 4.09, 5.665], [10.39, 8.672, 8.569], [1.524, 10.365, 10.84], [8.622, 6.18, 11.399], [8.564, 2.112, 11.099], [6.341, 9.215, 10.931], [9.622, 4.942, 11.357], [1.323, 4.971, 6.04], [8.034, 4.657, 5.762], [4.728, 7.453, 6.186], [4.507, 6.543, 8.64], [7.152, 0.854, 8.887], [3.943, 8.838, 6.482], [2.796, 7.981, 10.358], [4.949, 4.838, 6.488], [10.152, 4.747, 9.855], [9.481, 3.463, 7.586], [6.614, 1.457, 5.69], [8.233, 0.871, 7.668], [0.058, 4.29, 5.3], [7.192, 10.121, 9.898], [0.793, 4.526, 14.784], [4.019, 7.941, 9.297], [1.112, 4.947, 7.668], [1.286, 8.006, 6.02], [10.029, 1.514, 10.66], [3.515, 2.251, 10.632], [4.82, 10.1, 6.055], [6.773, 6.34, 7.453], [8.844, 3.578, 11.736], [0.143, 8.157, 10.089], [9.26, 3.594, 5.969], [5.319, 1.043, 6.545], [2.688, 3.009, 9.372], [0.374, 5.259, 12.311], [3.22, 3.564, 11.589], [9.29, 6.03, 7.651], [9.034, 8.709, 5.942], [0.013, 8.662, 5.292], [8.076, 6.075, 6.569], [2.578, 8.879, 5.632], [1.52, 6.485, 5.543], [8.101, 0.973, 6.045], [4.441, 7.878, 13.842], [1.457, 8.694, 10.967], [7.609, 6.956, 12.378], [8.121, 6.927, 13.91], [3.565, 8.89, 8.061], [4.25, 2.17, 6.149], [4.46, 4.265, 12.254], [7.893, 1.24, 12.273], [6.914, 4.76, 21.859], [6.907, 5.26, 17.451], [4.202, 4.997, 21.959], [3.278, 8.102, 17.903], [6.572, -0.26, 18.232], [0.412, 1.202, 19.909], [9.178, 6.854, 17.21], [4.318, 1.095, 21.998], [8.226, -0.354, 22.001], [3.273, 10.006, 13.748], [7.886, 3.063, 18.876], [0.731, 6.607, 16.9], [1.795, 1.969, 15.83], [6.983, 6.688, 21.172], [1.42, 2.953, 20.39], [5.28, 6.71, 22.392], [10.5, 2.878, 21.978], [2.129, 6.25, 18.689], [2.295, 0.451, 18.138], [8.154, 0.744, 14.138], [0.3, 7.391, 15.107], [10.446, 3.094, 15.863], [8.377, 0.648, 19.688], [1.137, 8.615, 17.805], [9.576, 8.468, 21.794], [0.139, 4.685, 17.257], [3.931, 4.899, 18.325], [3.952, 4.045, 16.549], [8.839, 8.038, 15.324], [8.042, 7.446, 22.565], [8.329, 5.57, 20.028], [9.192, 4.497, 21.552], [5.709, 1.344, 20.565], [3.226, 2.135, 17.19], [2.732, 1.504, 20.916], [4.912, 4.784, 20.144], [9.06, 9.596, 14.166], [2.348, 4.41, 21.396], [2.997, 9.887, 22.158], [8.501, 8.401, 20.083], [6.404, 3.266, 20.41], [5.843, 4.614, 14.838], [3.29, 8.859, 19.811], [4.69, 6.76, 18.069], [10.275, 6.157, 22.038], [4.191, 8.324, 21.628], [6.21, 3.618, 16.5], [8.443, 1.261, 17.811], [4.649, 3.045, 22.473], [5.51, 9.905, 22.118], [8.037, 2.684, 21.457], [7.048, 8.646, 16.156], [8.466, 3.409, 16.461], [8.762, 4.801, 18.093], [2.52, 3.365, 18.696], [9.403, 1.189, 21.335], [5.33, 3.233, 18.396], [0.224, -0.26, 21.946], [2.6, 7.185, 16.151], [4.828, 5.701, 13.562], [6.846, 10.004, 20.492], [2.25, 8.127, 14.3], [2.646, 5.955, 13.569], [2.895, 6.738, 21.854], [1.705, -0.392, 20.425], [1.304, 9.812, 15.305], [1.312, 6.215, 20.647], [5.817, 8.159, 20.225], [9.429, 9.954, 17.046], [10.561, 4.537, 19.946], [0.854, 8.184, 20.761], [7.376, 1.178, 16.033], [0.775, -0.118, 16.978], [6.152, 6.302, 12.307], [10.345, 1.716, 17.419], [9.83, 1.81, 14.418], [5.279, 9.858, 11.974], [5.95, -0.291, 14.377], [4.269, 9.368, 16.718], [5.881, -0.274, 16.446], [4.936, 1.504, 16.389], [7.0, 7.563, 18.085], [1.546, 0.99, 13.65]]}, "run_times": ["melt and quench of 2 cells with the learned potential PET-MAD, 64 runs (155 atoms): 2,238 to 5,243 s each on 4 vCPUs (AMD EPYC, Intel Xeon).", "r²SCAN relaxation, 128 runs (155 atoms): 98 to 640 s each on 16 vCPUs (AMD EPYC, Intel Xeon).", "HSE06 single point, 4 runs (155 atoms): 400 to 647 s each on 16 vCPUs (AMD EPYC)."]}